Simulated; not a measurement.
{"property": "hyperfine couplings of a paramagnetic defect, as ESR and ENDOR would see them", "host": "monoclinic HfO₂", "formula": "HfO2", "defect": "a vacancy of Hf", "symbol": "v_Hf", "charge": -1, "spin_S": "1/2", "method": "Every coupling is calculated by DFT, and not measured, in the plane-wave PAW program VASP 6.6.1 (a patched build), with the tensors as in Szász, Hornos, Marsman and Gali (Phys. Rev. B 88, 075202). Each is under its method's name: the screened hybrid HSE06; DD-PBE0, an unscreened hybrid with a share of 1/ε∞ = 0.22 of exact exchange (with ε∞ from r²SCAN in our DFT code); the meta-GGA r²SCAN; or the GGA PBEsol. With less exact exchange a trapped carrier tends to spread further. The cell has 144 sites, on r²SCAN's lattice from our DFT code, with the Γ point alone, a cutoff of 400 eV and the PAW files Hf_sv and O. The starting structure and the spin came from an earlier search over sites, shapes and spins, in r²SCAN and HSE06 in our DFT code. HSE06 relaxed it at that spin, aiming at forces under 0.05 eV/Å. Each method was then made self-consistent at that one structure and spin, from HSE06's orbitals. The contact term includes VASP's perturbative term for the core's polarisation at O, which VASP finds with a GGA's potential in every method. It leaves out the frozen core's polarisation at Hf. No quadrupole coupling is given for Hf, as the field gradient there depends too much on the PAW file or on spin–orbit coupling. The calculation is scalar-relativistic, with no spin–orbit coupling, and so has no g shift and no orbital term. It has no vibrations either. Nuclear spins, moments and abundances are from EasySpin's table, after Stone (IAEA INDC(NDS)-0658 and 0650).", "lab_check": "For nuclei other than transition-metal guests' own, the method passed its check against 73 measured couplings of 45 centres: HSE06's median error in a coupling's size was 7%, with 65 within 30%. DD-PBE0's was 7%, r²SCAN's 10% and PBEsol's 19%. HSE06's median error in 16 measured quadrupole couplings' sizes was 8%, and 58 of 71 centres had the point group of their source's model. Signs weren't checked, and many of the measured values were read from abstracts or from others' tables. Another 8 measured centres have no finished calculation.", "known_error": "In tests in HSE06 on a few centres, the largest coupling of the atom with the most spin changed by up to 7% in a cell twice as large (5 centres, in SiC, AlN, Si₃N₄ and HfO₂), by up to 3% with a higher cutoff and finer grids (9 centres), and by under 1% when relaxed further (10). In the first two of those tests, weaker couplings changed by up to 11% and 6%. All of those were at the Γ point. For five more centres in smaller cells of InGaZnO₄, In₂O₃ and ZnO, three of them at a mean-value point, the higher cutoff and finer grids changed none by over 4%. In narrower gaps the spin reaches further, and the errors are larger: for Se⁺ in Si, in PBEsol, 512 sites on a mesh changed the nearest Si's coupling by about 20%, and a weaker one by over a factor of two. Each PAW file was tested on a few small radicals or free ions, against all-electron X2C in PySCF in the same functional, with the coupling's operator by our own code. Each isotope below has VASP's error in a for the worst test with s-like spin, and for the worst with pure p or d spin, whose a comes from polarisation alone, where there was such a test. Those errors are percentages of the all-electron HSE06 value, and a positive one lies on the side away from zero. With p or d spin, much of r²SCAN's and PBEsol's difference from HSE06 in a is this error in the core's treatment, so b and the atoms' spins compare the functionals more fairly. The field gradients weren't tested in that way. Quadrupole couplings of B, Zn, Ga, Ge and In may be somewhat off. Searching 61 defects again, with three times the random moves, found a lower state at 7 of their 183 stable charges (4%).", "definitions": "Couplings are for H = S·A·I, with the state's whole spin S, and include the sign of the isotope's magnetic moment. The isotropic part a is the contact term. The axial part b is half of the dipolar principal value of largest size, so an axial tensor has a + 2b along its axis and a − b across it. At g = 2, 28.0 MHz splits a line by 1 mT. Vzz is the electric field gradient's principal value of largest size, and η is |Vxx − Vyy|/|Vzz|. In the methods other than HSE06, b and Vzz are from the principal values whose axes lie nearest to HSE06's. An atom's spin is the net spin, in electrons, of all the space that is nearer to it than to any other atom, so a vacancy's is shared among its neighbours. The parts by angular momentum are those within its PAW sphere, which misses much of a diffuse orbital and can take in some of a neighbour's. Places are in Å from the defect's middle. They and the axes are in the Cartesian frame of the primitive cell below. A small v is a vacancy.", "notes": ["The search left doubts about this state, such as whether the rearranged host holds its carrier as much as the defect does, or whether it's the lowest."], "structure_in_HSE06": {"in_words": "One O lies between the sites, with 1 O at 1.32 Å and 1 Hf at 2.73 Å. A 7-fold site of Hf is empty, 1.38 Å from the O. A 3-fold site of O is empty, 1.30 Å from the O. The two empty sites are 2.05 Å apart. A host's atom between the sites, with an empty site beside it, has sometimes just swung aside, with its bonds whole.", "atoms_as_element_x_y_z_spin": ["O 0.33 0.39 -0.27 0.64", "O 0.31 1.65 -0.66 0.31", "O 2.68 -1.17 1.04 0.00", "Hf 1.36 0.05 2.24 0.00", "Hf 1.97 -2.39 -0.55 0.00", "O -0.29 1.02 2.12 0.02", "O -1.78 -1.25 -1.56 0.00", "O -2.22 1.50 -1.77 0.00", "O -2.24 -1.34 1.26 0.00", "O -2.78 1.60 1.15 0.00", "O 1.12 -1.55 -2.27 0.01", "O 0.14 -3.22 -0.63 0.00", "O 0.29 -1.61 2.80 0.00", "O 2.52 1.51 1.01 0.00"]}, "spin_on_all_atoms_by_element": {"HSE06": {"Hf": 0.0, "O": 1.0}, "DD-PBE0": {"Hf": 0.0, "O": 1.0}, "r²SCAN": {"Hf": 0.0, "O": 1.0}, "PBEsol": {"Hf": 0.0, "O": 1.0}}, "isotopes": {"¹⁷O": {"I": "5/2", "γ/2π_MHz/T": -5.774, "Q_barn": -0.0256, "natural_abundance_percent": 0.038, "tests_on_radicals": {"with s-like spin": {"all_electron_a_in_HSE06_MHz": -275, "VASP's_error_percent": {"HSE06": 3, "r²SCAN": 15, "PBEsol": 6}}, "with pure p spin": {"all_electron_a_in_HSE06_MHz": -58.8, "VASP's_error_percent": {"HSE06": 5, "r²SCAN": 69, "PBEsol": 19}}, "VASP's_error_in_b_in_HSE06_percent": 2}}, "¹⁷⁷Hf": {"I": "7/2", "γ/2π_MHz/T": 1.728, "Q_barn": 3.37, "natural_abundance_percent": 18.6, "tests_on_radicals": {"with pure d spin": "none", "with s-like spin": {"all_electron_a_in_HSE06_MHz": 511, "VASP's_error_percent": {"HSE06": 10, "r²SCAN": 10, "PBEsol": 12}}, "VASP's_error_in_b_in_HSE06_percent": -7}}}, "about_the_shells": "No symmetry was imposed on the runs. The approximate point group has those of the crystal's operations that keep the nearby atoms within 0.07 Å (0.2 Å in a flexible network, if its bonds match), and the main spins and their couplings within 15%, in HSE06 or on a mesh if one was run. Spins and tensors are averaged over it, since the supercell and its k-point often have less symmetry than the defect. Where they split like nuclei by more than that, the group found is too low. A shell is the nuclei of one element that lie about as far from the defect's middle and whose principal values match within about 5% of the largest, by symmetry or by chance. Its values are their mean, and its place, neighbours and axis are those of one of them. Only the defect's own atoms, those with the most spin and the most strongly coupled are given, and none that lies nearly as close to the defect's image in the next cell. The values are for one frozen structure, whose spin can be gathered on fewer atoms than ESR finds. A real centre that hops or tunnels between like distortions shows their average, and one on another of the host's sites may differ.", "approximate_point_group": "C1", "shells": [{"nucleus": "¹⁷O", "count": 1, "role": "the defect's own and the one with the most spin in HSE06", "place_Å": "0.33 0.39 -0.27", "neighbours": "1 O at 1.32 Å and 1 Hf at 2.73 Å", "spin_on_each_atom": {"HSE06": 0.645, "DD-PBE0": 0.638, "r²SCAN": 0.619, "PBEsol": 0.575}, "spin_in_its_sphere_in_HSE06": {"s": 0.011, "p": 0.537}, "isotropic_a_MHz": {"HSE06": -52.2, "DD-PBE0": -48.4, "r²SCAN": -85.3, "PBEsol": -23.9}, "core's_part_of_a_in_HSE06_MHz": 92.3, "axial_b_MHz": {"HSE06": -110, "DD-PBE0": -109, "r²SCAN": -107, "PBEsol": -95.9}, "principal_values_in_HSE06_MHz": [-273, 60.1, 56.3], "axis_of_b_in_HSE06": "-0.64 0.22 0.73", "quadrupole_coupling_eQVzz/h_MHz": {"HSE06": 18.1, "DD-PBE0": 18.0, "r²SCAN": 17.7, "PBEsol": 16.4}, "η_in_HSE06": 0.63}, {"nucleus": "¹⁷O", "count": 1, "place_Å": "0.31 1.65 -0.66", "from_the_nearest_atom_with_the_most_spin_Å": 1.32, "neighbours": "1 O at 1.32 Å and 2 Hf at 2.17 to 2.36 Å", "spin_on_each_atom": {"HSE06": 0.307, "DD-PBE0": 0.31, "r²SCAN": 0.311, "PBEsol": 0.32}, "spin_in_its_sphere_in_HSE06": {"s": 0.006, "p": 0.246}, "isotropic_a_MHz": {"HSE06": -32.3, "DD-PBE0": -29.8, "r²SCAN": -46.6, "PBEsol": -15.0}, "core's_part_of_a_in_HSE06_MHz": 44.4, "axial_b_MHz": {"HSE06": -55.4, "DD-PBE0": -55.6, "r²SCAN": -55.2, "PBEsol": -54.2}, "principal_values_in_HSE06_MHz": [-143, 24.9, 21.2], "axis_of_b_in_HSE06": "-0.64 0.24 0.73", "quadrupole_coupling_eQVzz/h_MHz": {"HSE06": -14.0, "DD-PBE0": -13.9, "r²SCAN": -13.9, "PBEsol": -13.0}, "η_in_HSE06": 0.53}, {"nucleus": "¹⁷O", "count": 1, "place_Å": "-0.29 1.02 2.12", "from_the_nearest_atom_with_the_most_spin_Å": 2.55, "neighbours": "2 Hf at 1.91 to 1.96 Å", "spin_on_each_atom": {"HSE06": 0.022, "DD-PBE0": 0.023, "r²SCAN": 0.033, "PBEsol": 0.042}, "spin_in_its_sphere_in_HSE06": {"s": 0.001, "p": 0.019}, "isotropic_a_MHz": {"HSE06": -5.78, "DD-PBE0": -5.74, "r²SCAN": -8.5, "PBEsol": -6.21}, "core's_part_of_a_in_HSE06_MHz": 3.18, "axial_b_MHz": {"HSE06": -4.16, "DD-PBE0": -4.29, "r²SCAN": -5.71, "PBEsol": -6.72}, "principal_values_in_HSE06_MHz": [-14.1, -1.82, -1.44], "axis_of_b_in_HSE06": "0.04 0.47 0.88", "quadrupole_coupling_eQVzz/h_MHz": {"HSE06": 1.33, "DD-PBE0": 1.31, "r²SCAN": 1.19, "PBEsol": 1.06}, "η_in_HSE06": 0.07}, {"nucleus": "¹⁷O", "count": 1, "place_Å": "1.12 -1.55 -2.27", "from_the_nearest_atom_with_the_most_spin_Å": 2.89, "neighbours": "3 Hf at 2.06 to 2.09 Å", "spin_on_each_atom": {"HSE06": 0.013, "DD-PBE0": 0.013, "r²SCAN": 0.017, "PBEsol": 0.02}, "spin_in_its_sphere_in_HSE06": {"s": 0.001, "p": 0.011}, "isotropic_a_MHz": {"HSE06": -3.64, "DD-PBE0": -3.6, "r²SCAN": -5.13, "PBEsol": -3.7}, "core's_part_of_a_in_HSE06_MHz": 1.83, "axial_b_MHz": {"HSE06": -2.5, "DD-PBE0": -2.56, "r²SCAN": -3.16, "PBEsol": -3.41}, "principal_values_in_HSE06_MHz": [-8.63, -1.16, -1.12], "axis_of_b_in_HSE06": "-0.27 0.70 0.66", "quadrupole_coupling_eQVzz/h_MHz": {"HSE06": 0.73, "DD-PBE0": 0.74, "r²SCAN": 0.79, "PBEsol": 0.78}, "η_in_HSE06": 0.7}, {"nucleus": "¹⁷⁷Hf", "count": 1, "place_Å": "1.99 3.01 -0.39", "from_the_nearest_atom_with_the_most_spin_Å": 3.1, "neighbours": "7 O at 2.02 to 2.26 Å", "spin_on_each_atom": {"HSE06": 0.001, "DD-PBE0": 0.002, "r²SCAN": 0.001, "PBEsol": 0.003}, "spin_in_its_sphere_in_HSE06": {"d": 0.001}, "isotropic_a_MHz": {"HSE06": -5.22, "DD-PBE0": -5.12, "r²SCAN": -7.0, "PBEsol": -5.66}, "axial_b_MHz": {"HSE06": 0.54, "DD-PBE0": 0.54, "r²SCAN": 0.5, "PBEsol": 0.53}, "principal_values_in_HSE06_MHz": [-6.16, -5.36, -4.15], "axis_of_b_in_HSE06": "0.12 0.75 0.65"}, {"nucleus": "¹⁷⁷Hf", "count": 1, "place_Å": "1.36 0.05 2.24", "from_the_nearest_atom_with_the_most_spin_Å": 2.73, "neighbours": "7 O at 1.91 to 2.73 Å", "spin_on_each_atom": {"HSE06": -0.004, "DD-PBE0": -0.004, "r²SCAN": -0.005, "PBEsol": -0.004}, "spin_in_its_sphere_in_HSE06": {"d": -0.003}, "isotropic_a_MHz": {"HSE06": -4.08, "DD-PBE0": -4.05, "r²SCAN": -4.76, "PBEsol": -4.88}, "axial_b_MHz": {"HSE06": -0.19, "DD-PBE0": -0.19, "r²SCAN": -0.26, "PBEsol": -0.23}, "principal_values_in_HSE06_MHz": [-4.46, -3.97, -3.81], "axis_of_b_in_HSE06": "0.37 0.19 0.91"}, {"nucleus": "¹⁷⁷Hf", "count": 1, "place_Å": "-0.65 2.47 -2.64", "from_the_nearest_atom_with_the_most_spin_Å": 3.3, "neighbours": "7 O at 2.04 to 2.36 Å", "spin_on_each_atom": {"HSE06": -0.001, "DD-PBE0": -0.001, "r²SCAN": -0.001, "PBEsol": -0.001}, "spin_in_its_sphere_in_HSE06": {"d": -0.001}, "isotropic_a_MHz": {"HSE06": -3.73, "DD-PBE0": -3.66, "r²SCAN": -4.38, "PBEsol": -3.69}, "axial_b_MHz": {"HSE06": 0.15, "DD-PBE0": 0.15, "r²SCAN": 0.16, "PBEsol": 0.19}, "principal_values_in_HSE06_MHz": [-4.0, -3.76, -3.44]}, {"nucleus": "¹⁷⁷Hf", "count": 1, "place_Å": "2.29 5.07 -3.01", "from_the_nearest_atom_with_the_most_spin_Å": 5.77, "neighbours": "7 O at 2.05 to 2.24 Å", "spin_on_each_atom": {"HSE06": 0.0, "DD-PBE0": 0.0, "r²SCAN": 0.0, "PBEsol": 0.001}, "isotropic_a_MHz": {"HSE06": 1.07, "DD-PBE0": 1.14, "r²SCAN": 1.38, "PBEsol": 1.79}, "axial_b_MHz": {"HSE06": 0.09, "DD-PBE0": 0.1, "r²SCAN": 0.11, "PBEsol": 0.14}, "principal_values_in_HSE06_MHz": [1.25, 0.98, 0.97], "axis_of_b_in_HSE06": "0.72 0.56 -0.42"}], "agreement_between_methods": {"about": "Each is against HSE06. The overlap is 1 − Σ|s − s′|/Σ(|s| + |s′|) over all atoms, and is 1 where their spins are the same. The counts and the mean are over the shells above that have a principal value of 5 MHz or more in HSE06, and the mean is of the changes' sizes, in the principal value whose axis lies nearest to that of HSE06's largest. DD-PBE0 has nearly HSE06's share of exact exchange in this host, so their agreement is little test.", "DD-PBE0": {"overlap_of_the_atoms'_spins": 0.99, "shells_with_the_same_sign_of_a": "5 of 5", "same_strongest_shell": true, "mean_change_in_the_largest_principal_value_percent": 2}, "r²SCAN": {"overlap_of_the_atoms'_spins": 0.97, "shells_with_the_same_sign_of_a": "5 of 5", "same_strongest_shell": true, "mean_change_in_the_largest_principal_value_percent": 24}, "PBEsol": {"overlap_of_the_atoms'_spins": 0.93, "shells_with_the_same_sign_of_a": "5 of 5", "same_strongest_shell": true, "mean_change_in_the_largest_principal_value_percent": 20}}, "host_crystal": {"space_group": "P2_1/c", "primitive_cell_Å": ["5.1136 0.0000 -0.0068", "0.0000 5.1816 0.0000", "-0.8647 0.0000 5.2237"], "supercell_matrix": [[-1, 2, -1], [1, 2, 1], [2, -1, -1]], "nearest_image_Å": 12.4}, "run_times": ["a rough start in PBEsol or PBEsol+U, an HSE06 relaxation, and the couplings in HSE06 and then in the three other methods, in VASP (143 atoms): 7,602 s on 16 vCPUs (AMD EPYC)."]}